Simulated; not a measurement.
{"formula": "Y2Fe3Ir2B4", "space_group": "Fmmm", "property": "magnetic ground state among collinear orders", "method": {"name": "r²SCAN", "program": "dft", "known_error": "On metals of V to Ni other than oxides and halides in our tests, it told rightly whether a magnet has a net moment or is an antiferromagnet in 82 of 96, made strong magnets' net moments 14% too large on average, and gave moments to 13 of 22 that have no magnetic order. Its competing phases and elements may have used any of our builds. Put on one zero, their energies agreed within 0.13 meV per atom in nine of ten, but about one magnetic run in fifty ended in another state."}, "notes": ["The moments are spins alone, and a site's is that within a sphere whose radius is about 0.4 of its atom's shortest bond.", "A label such as Fe1 counts that element's sites, in the structure's order.", "The values with spin–orbit coupling rest on a further run, with no atom moved and the spins started along c. All the others leave it out.", "r²SCAN puts the magnetic metals Cr, Fe and Co too low in energy beside many of their compounds, so one that has been made can seem unstable, most of all where that element is among its competing phases.", "Plain r²SCAN's moments in the antiferromagnetic metals that we tested were about right where the measured ones are large, but 1 to 2 μB too high where those are about 2 μB or less. Plain r²SCAN also gives moments, small or large, to many metals that have no magnetic order."], "caution": "Some of these results are doubtful; see the notes after them.", "structure": {"cell": {"a": 5.371, "b": 9.623, "c": 11.099}, "sites": [["Y", "8i", 0, 0, 0.3543], ["Fe", "4a", 0, 0, 0], ["Fe", "8e", 0.25, 0.25, 0], ["Ir", "8f", 0.25, 0.25, 0.25], ["B", "16m", 0, 0.1549, 0.1271]], "relaxed_in": "r²SCAN", "starting_structure": "a calculated one from the Open Quantum Materials Database"}, "values": {"magnetic_order": "antiferromagnetic", "kind_of_order_is_decided_in_this_method": false, "net_moment_μB_per_formula_unit": 0.0, "site_moments_μB": {"Y": [0.12, -0.12], "Fe1": [2.08, -2.08], "Fe2": [2.28, -2.28], "B": [0.08, -0.08]}, "with_spin_orbit": {"sizes_of_spin_moments_μB": {"Fe": {"from": 1.99, "to": 2.24}}}, "without_it_on_the_same_k_points": {"sizes_of_spin_moments_μB": {"Fe": {"from": 1.97, "to": 2.24}}}, "list_of_orders": [{"order": "parallel spins", "energy_meV_per_magnetic_atom": 0}, {"order": "the ground state's order (spins opposed in none of the Fe2–Fe2 pairs at 2.69 Å, none of the Fe1–Fe2 pairs at 2.74 Å and all of the Fe2–Fe2 pairs at 5.60 Å)", "energy_meV_per_magnetic_atom": 1.8}, {"order": "spins opposed in none of the Fe2–Fe2 pairs at 2.69 Å, all of the Fe1–Fe2 pairs at 2.74 Å and none of the Fe2–Fe2 pairs at 5.60 Å", "energy_meV_per_magnetic_atom": 45}, {"order": "spins opposed in all of the Fe2–Fe2 pairs at 2.69 Å, half of the Fe1–Fe2 pairs at 2.74 Å and all of the Fe2–Fe2 pairs at 5.60 Å", "energy_meV_per_magnetic_atom": 50}]}, "ground_state": {"method": "r²SCAN", "program": "dft", "energy_above_hull_meV_per_atom": 95}, "notes_on_the_results": {"notes": ["By their coarse meshes of k-points, the list's energies can be several meV off.", "The magnetic order is undecided, since the lowest states are too close to rank with confidence. One of them has a net moment of 5.6 μB per formula unit, and the values are for another. Spins are parallel out to 5.51 Å, and opposed in all of the Fe2–Fe2 pairs at 5.55 Å and in all of the Fe1–Fe1 pairs at 6.17 Å. The spins form alternating (001) layers, 5.5 Å apart.", "This is the lowest state found from 18 collinear starts. The list's distances and energies, per Fe, are from rougher runs with fewer k-points, on the structure relaxed from parallel spins. With the two compared states relaxed and with the full k-points, this state lies 2.3 meV per Fe below parallel spins. The list leaves out further states, from +50 up."]}}